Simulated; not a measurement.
{"fragment": "F", "formula": "F", "face": "C49-TiSi₂(021)", "about": "Part of a network of reactions for the thermal atomic layer deposition of TiSi2 on itself. The slab was cut from the crystal at rev-vdW-DF2's lattice (a = 3.537, b = 13.585, c = 3.572 Å), and is 8.6 Å thick, with its lowest 56% of atoms held and Si outermost. In rev-vdW-DF2 it had the lowest surface energy, by only 0.1%, of 34 endings of 9 low-index faces that aren't polar, each in its smallest cell, at chemical potentials midway between those of the film's equilibria with its two neighbouring solids. In rev-vdW-DF2's tests of this slab with Cl, CO and an adatom, a finer k-mesh than the energies' moved an energy of adsorption by up to 0.010 eV (0.7%), a wider cell (where the site was the same) by 0.01 eV (0.8%), and more held layers by 0.04 eV (3.3%), where the percentages are of those energies' mean size. By rev-vdW-DF2's static energies this ending would take up more Si even at the film's Si-poor limit, so a lone fragment here binds to a face that would probably be partly covered. The solid TiSi2 of a cycle's reactions is the usual form, against which this one's static energy is -0.015 eV an atom in rev-vdW-DF2. The film is taken to be this form of the crystal, though it may grow in another, or be amorphous.", "method": "Plane-wave PAW DFT. rev-vdW-DF2 made the structures and vibrations, from starts that learned potentials proposed, and r²SCAN+rVV10, optB88-vdW and RPBE are single points on those structures. optB88-vdW is close kin to rev-vdW-DF2, so their agreement shows little, and RPBE has no dispersion, so it binds large fragments too weakly. A star marks what is adsorbed. Each fragment is alone in its cell on a clean face, where a film that grows is crowded and rough. Energies are electronic, with no zero-point energy unless they say so. The slab is Ti30Si60, with its lowest 50 atoms held, in a cell of 1.36 nm² by 22.5 Å, with a dipole correction. Its k-mesh is 2×2 shifted for structures and 3×3 for energies, which are extrapolated from a Gaussian smearing of 0.2 eV. Each energy had a search for lower electronic states. rev-vdW-DF2's also tested for a magnet, and the other methods have spin only where it found one. Free molecules and solids were relaxed in rev-vdW-DF2 too, in cells and meshes of their own, and each method has one cutoff for them and the slab. Atoms count as bonded within 1.22 times the sum of their covalent radii plus 0.1 Å, and hollows of different stacking aren't told apart. Wavenumbers are with the slab held still, so by the reduced mass the stretch of a bond to one of its atoms is too low, by up to about half where that atom is much the lighter.", "search": "The learned potential PET-MAD relaxed 32 starts, which were made by docking it at random sites. Another learned potential relaxed 48 more starts. DFT relaxed 2 of the proposed structures.", "known_errors": ["Against 9 binding energies of H, O and small molecules on Ru, Rh and Ir, derived from measurements, the mean absolute error was 0.33 eV (29% of the mean size) in rev-vdW-DF2, 0.49 (43%) in r²SCAN+rVV10, 0.33 (29%) in optB88-vdW and 0.29 (25%) in RPBE. In rev-vdW-DF2, all of them were too strong. RPBE's error is mostly that of NH₃ and two alkanes, which it binds too weakly or not at all. In rev-vdW-DF2, 7 differences between them of over 0.2 eV (0.61 on average) were 25% off, and 100% had the right sign. So rev-vdW-DF2 missed our pass mark (0.2 eV and 25%, with differences under 50% off and 85% right in sign). Trends between faces are barely tested. No measured case had a halogen, a precursor or a large ligand, or was on Mo or a compound.", "A random 75 early fragments were searched again, about three times as hard and from another seed. In rev-vdW-DF2 that found a state over 0.1 eV lower (3% of a mean formation energy) in 6 of them, by at most 0.8 eV. The larger ones among them had had about 50 to 65 starts on PET-MAD, where later ones have 112."], "adsorption_energy_eV": {"reaction": "F(g) → F*", "unpaired_electrons_in_the_gas": 1, "rev-vdW-DF2": -5.22, "r²SCAN+rVV10": -5.14, "optB88-vdW": -5.19, "RPBE": -4.7, "range": "0.52 eV, 10% of their mean size (0.08 eV without RPBE)", "signs": "agree"}, "formation_energy_eV": {"reaction": "HF(g) → F* + 0.5 H2(g)", "rev-vdW-DF2": -1.33, "r²SCAN+rVV10": -1.47, "optB88-vdW": -1.4, "RPBE": -1.02, "range": "0.45 eV, 34% of their mean size (0.14 eV without RPBE)", "signs": "agree"}, "desorption": {"about": "Whole, by detailed balance with an ideal gas, assuming that every collision sticks with no barrier, on 15 sites a nm². It may react sooner. The adsorbate's atoms vibrate harmonically on a rigid slab, with imaginary modes and those under 50 cm⁻¹ raised to that, which understates the entropy of what is loosely bound.", "°C": [200, 300, 400], "rev-vdW-DF2_zero_point_change_on_adsorbing_eV": 0.05, "free_energy_of_adsorption_at_10_Pa_eV": {"rev-vdW-DF2": [-4.19, -3.98, -3.77], "r²SCAN+rVV10": [-4.11, -3.9, -3.69], "optB88-vdW": [-4.16, -3.95, -3.74], "RPBE": [-3.67, -3.46, -3.25]}, "log10_rate_constant_per_s": {"rev-vdW-DF2": [-40.4, -30.8, -24.0], "r²SCAN+rVV10": [-39.5, -30.1, -23.4], "optB88-vdW": [-40.1, -30.5, -23.8], "RPBE": [-34.8, -26.2, -20.1], "range": [5.6, 4.6, 3.9], "range_without_RPBE": [0.9, 0.7, 0.6]}}, "in_rev-vdW-DF2": {"bonded": "F to 1 Si and 1 Ti", "bonds_to_the_slab_Å": {"F1–Si(s)": [1.72], "F1–Ti(s)": [2.27]}, "bader_charge_e": -0.86, "work_function_eV": {"clean": 4.95, "with_it": 4.93}, "d_band_centre_of_the_bonded_atoms_when_clean_eV": 1.01, "largest_move_of_a_slab_atom_Å": 0.28, "wavenumbers_cm-1": "167 174 489", "structure_Å": "F1 0.00 0.00 0.71; Ti(s) 0.98 1.13 -1.00; Si(s) -0.80 -0.92 -0.49"}, "run_times": ["a search for a fragment's poses with the learned potential PET-MAD (91 atoms): 70 s on 16 vCPUs (Intel Xeon).", "relaxations with a learned potential, and not DFT (91 atoms): 5 s on one shared H100.", "rev-vdW-DF2 relaxation of a slab, 3 runs (90 to 91 atoms): 52 to 170 s each on 16 vCPUs (AMD EPYC, Intel Xeon).", "rev-vdW-DF2 single point on a slab, with a search for lower electronic states, 3 runs (90 to 91 atoms): 19 to 339 s each on 16 vCPUs (AMD EPYC).", "r²SCAN+rVV10 single point on a slab, with a search for lower electronic states, 2 runs (90 to 91 atoms): 216 to 239 s each on 16 vCPUs (AMD EPYC, Intel Xeon).", "optB88-vdW single point on a slab, with a search for lower electronic states, 2 runs (90 to 91 atoms): 46 to 52 s each on 16 vCPUs (AMD EPYC).", "RPBE single point on a slab, with a search for lower electronic states, 2 runs (90 to 91 atoms): 32 to 59 s each on 16 vCPUs (AMD EPYC, Intel Xeon).", "rev-vdW-DF2 force constants of an adsorbate by finite differences in the DFT code (91 atoms): 173 s on 16 vCPUs (Intel Xeon)."]}